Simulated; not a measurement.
{"formula": "EuPdSbO6", "space_group": "P-31c", "property": "relaxed structure and formation energy", "method": {"name": "r²SCAN", "program": "dft", "known_error": "On oxides and halides in our tests, it missed measured formation enthalpies by 0.07 eV per atom and volumes by 1% on average. Its competing phases and elements may have used any of our builds. Put on one zero, their energies agreed within 0.13 meV per atom in nine of ten, but about one magnetic run in fifty ended in another state."}, "notes": ["A learned potential took the relaxation's first steps, and DFT finished it. No distortion of lower symmetry was looked for, except any that an order of spins or orbitals brings, so the crystal may be unstable against one.", "The values with spin–orbit coupling rest on a further run, with no atom moved and the spins started along c. All the others leave it out.", "The hull is built from a list of measured and predicted phases of these elements, in the same method. Most of those were relaxed by a learned potential and then loosely by DFT, which in a few left the potential's cell as it was.", "In our tests the cohesive energies of 22 transition metals missed by 0.4 eV per atom on average, and a compound carries its elements' errors in proportion.", "Our list of phases has no other structure of this formula, so none was compared.", "r²SCAN puts Eu's filled 4f levels too high, which narrows the gap of a compound of divalent Eu or closes it, and its volume can be 5% too small. It also binds trivalent Eu too weakly, by about 0.6 eV for each Eu atom beyond its usual error, in our test against measurement.", "Beside the open 4f shell of trivalent Ce, Eu or Yb, the gap in r²SCAN usually opens at the 4f levels, and was 4 to 8 times too narrow in our tests on five oxides.", "r²SCAN can choose the wrong magnetic order, or give one to a crystal that really has none."], "caution": "Some of these results are doubtful; see the notes after them.", "structure": {"cell": {"a": 5.204, "c": 10.031}, "sites": [["Eu", "2b", 0, 0, 0], ["Pd", "2c", "1/3", "2/3", 0.25], ["Sb", "2d", "2/3", "1/3", 0.25], ["O", "12i", 0.0008, 0.3622, 0.6408]], "relaxed_in": "r²SCAN", "before_relaxation": {"source": "a guess, made by putting other elements into another crystal's structure, and relaxing or resizing it with learned potentials", "space_group": "P-31c", "cell": {"a": 5.196, "c": 10.085}, "sites": [["Eu", "2b", 0, 0, 0], ["Pd", "2c", "1/3", "2/3", 0.25], ["Sb", "2d", "2/3", "1/3", 0.25], ["O", "12i", 0.001, 0.3616, 0.641]]}}, "values": {"formation_energy_eV_per_atom": -1.712, "energy_above_hull_meV_per_atom": 0, "cohesive_energy_eV_per_atom": 4.59, "band_gap_eV": 0.32, "gap_is_direct": false, "least_direct_gap_eV": 0.35, "density_g_per_cm3": 6.72, "volume_Å3_per_atom": 13.07, "magnetic_order": "ferromagnetic", "kind_of_order_is_decided_in_this_method": false, "net_moment_μB_per_formula_unit": 6.0, "formation_energy_with_spin_orbit_eV_per_atom": -1.717, "band_gap_with_spin_orbit_eV": 0.33, "dimensions_of_bonding": 3, "is_polar": false, "nearest_neighbours_Å": {"Sb–O": 1.99, "Pd–O": 2.0, "Eu–O": 2.35}, "neighbours": {"Eu": "6 O at 2.35 Å [EuO₆ octahedron]", "Pd": "6 O at 2.00 Å [PdO₆ octahedron, angles 82 to 93°]", "Sb": "6 O at 1.99 Å [SbO₆ octahedron, angles 82 to 93°]", "O": "1 Sb at 1.99 Å, 1 Pd at 2.00 Å (Sb–O–Pd 98°) and 1 Eu at 2.35 Å"}, "shortest_distances_of_other_pairs_Å": {"Pd–Sb": 3.0, "Eu–Pd": 3.91, "Eu–Sb": 3.91}, "lowest_mixture_of_other_formulas": [{"formula": "EuSbO4", "space_group": "P2_1/c", "share_of_atoms": 0.667, "formation_energy_eV_per_atom": -2.328, "structure_is_from": "the Materials Project"}, {"formula": "PdO2", "space_group": "Pnnm", "share_of_atoms": 0.333, "formation_energy_eV_per_atom": -0.449, "structure_is_by_analogy": true}], "energy_above_that_mixture_meV_per_atom": -10}, "notes_on_the_results": {"notes": ["Opposed spins lay about as low or lower in the rougher runs, and that order may not have been relaxed in the structure by which parallel spins then gained, so the kind of order isn't decided.", "Through its 6 O, Eu shares corners with 6 Pd and 6 Sb. Through its 6 O, Pd shares edges with 3 Sb, and corners with 6 Eu. Through its 6 O, Sb shares edges with 3 Pd, and corners with 6 Eu.", "The formation energy is relative to distorted bcc Eu (antiferromagnetic in r²SCAN), fcc Pd (ferromagnetic in r²SCAN, unlike the real metal; the moments lower that metal by about 10 meV per Pd atom), rhombohedral Sb and O₂ molecules.", "The relaxed crystal is itself among the listed phases, one built by analogy with a form of BiPdSbO₆.", "Its Eu has a moment of about 6 μB, which marks it as trivalent, or nearly so. The real trivalent ion has no moment in its ground state, since its orbital moment, which is left out here, cancels its spin. r²SCAN also puts its one empty majority-spin 4f level at or just above the Fermi level, which closes any real gap or makes it far too narrow.", "A distortion to a lower symmetry strains the crystal by up to 0.3% and shifts atoms by up to 0.01 Å, which is averaged out in the structure that is given.", "The band gap is indirect, from M to a point near k = (0.63, −0.26, 0.27). Both edges of the gap belong to the majority spin. The least direct gap within one spin lies at a point near k = (0.55, −0.09, 0.25). Here k is in the reciprocal axes of the conventional cell.", "Spin–orbit coupling changes the gap by at most a third, and on average narrows the direct gaps by under a third of the least one, so the bands are taken not to be inverted by it."]}, "run_times": {"relaxation_and_ground_state": ["The learned potential PET-OMat, first guess at the structure, which DFT may not use (18 atoms): 9 s on 4 vCPUs (AMD EPYC).", "r²SCAN single point (18 atoms, 48 k-points, spin-polarised): 64 s on 4 vCPUs (Intel Xeon).", "r²SCAN single point, 6 runs (spin-polarised): from 14 s (18 atoms, 150 k-points, light settings) to 1.7 min (36 atoms, 75 k-points, light settings) on 16 vCPUs, summing to 4.3 min.", "r²SCAN relaxation, 2 runs (18 atoms, spin-polarised, 5 steps): 2.4 min (500 k-points) and 3.0 min (196 k-points) on 16 vCPUs.", "r²SCAN single point, 14 runs (spin-polarised): from 27 s (36 atoms, 96 k-points) to 2.5 min (72 atoms, 48 k-points, light settings) on 16 vCPUs, summing to 16 min.", "r²SCAN relaxation, 5 runs (spin-polarised): from 32 s (36 atoms, 54 k-points, 5 steps) to 2.3 min (72 atoms, 24 k-points, 6 steps) on 16 vCPUs, summing to 8.4 min.", "r²SCAN single point with band energies, 4 runs (18 atoms, spin-polarised): from 12 s (60 k-points, bands at 21 k-points) to 46 s (180 k-points, bands at 147 k-points) on 16 vCPUs, summing to 1.8 min.", "r²SCAN+SOC single point with band energies, 2 runs (18 atoms, 60 k-points): 29 s (bands at 21 k-points) and 33 s (with a search for the band edges over many further k-points) on 16 vCPUs (AMD EPYC).", "Together these used 9.9 vCPU-hours."]}}